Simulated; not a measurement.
{"formula": "TlHgO", "space_group": "C2/m", "property": "lattice thermal conductivity", "of": {"temperature_K": 300}, "method": {"name": "the phonons' Boltzmann equation with three-phonon, four-phonon and isotope scattering, and wave-like tunnelling between branches, on forces from r²SCAN+rVV10", "program": "The DFT code, phono3py 4.13 and FourPhonon 1.3, with our own scripts for the force constants", "known_error": "In our test of r²SCAN+rVV10 near 300 K on 14 crystals of layers or chains, and none of molecules, it was typically a factor of 1.4 from the measured value, and mostly too high."}, "notes": ["The crystal is taken as perfectly ordered, and any mixing of its elements on one kind of site, as in a solid solution, would usually lower the conductivity, and greatly if their masses differ widely.", "The conductivity is a mean over directions, for the perfect lattice as it is at 0 K, whether or not that survives to this temperature.", "The force constants were fitted to the forces in 244 randomly displaced supercells, with Born charges found by perturbation theory with r²SCAN.", "Across weak bonds the value is the least sure: in three layered crystals, other random supercells moved it by 11 to 24%, and the ratio of the best direction to the worst by up to 37%.", "The strongest bonds set the cubic forces' share, which says little of a loosely held atom.", "The carriers' medians are weighted by the heat that each mode carries, and that of the free path needn't be the product of the other two. These medians follow whichever modes still carry the heat, so more scattering can raise them.", "The carriers' speed along a direction is only its part that way, and the figures that name no direction are of the mean.", "Branches are counted from the lowest at each wavevector.", "The phonons' mesh has 2,210 wavevectors, and a listed mode's share of the heat is that of all its equivalent wavevectors together. The modes nearest Γ also stand for the longer waves that the mesh misses, so their shares, and those of the lowest frequencies, depend on the mesh.", "Tunnelling between branches is in the conductivity, and is left out of the shares of the heat and of the medians.", "Wavevectors q are in the reciprocal axes of the conventional cell.", "The vibrations are calculated without spin–orbit coupling, which can shift them with such heavy atoms."], "caution": "Some of these results are doubtful; see the notes after them.", "values": {"conductivity_W_per_m_K": 2.0, "conductivity_by_axis_W_per_m_K": {"a": 2.7, "b": 1.4, "c": 1.9}, "principal_conductivities_W_per_m_K": [0.83, 1.4, 3.9], "isotopically_pure_conductivity_W_per_m_K": 2.0, "conductivity_in_100_nm_grains_W_per_m_K": 1.6, "conductivity_by_axis_within_one_100_nm_grain_W_per_m_K": {"a": 2.1, "b": 1.1, "c": 1.5}, "frequency_below_which_heat_is_carried_in_100_nm_grains_cm-1": {"50%": 39, "90%": 92}, "percent_of_heat_by_the_lowest_three_branches_in_100_nm_grains": 50, "lattice_thermal_diffusivity_mm2_per_s": 1.2, "isochoric_heat_capacity_MJ_per_m3_K": 1.66, "heat_carriers": {"median_free_path_nm": 11, "median_speed_km_per_s": 1.2, "median_lifetime_ps": 10, "percent_of_heat_capacity_that_carries_half_the_heat": 4.0}, "heat_carriers_along_the_best_direction": {"median_speed_km_per_s": 1.3, "median_lifetime_ps": 9.3, "percent_of_heat_capacity_that_carries_half_the_heat": 2.4}, "heat_carriers_along_the_worst_direction": {"median_speed_km_per_s": 0.72, "median_lifetime_ps": 16, "percent_of_heat_capacity_that_carries_half_the_heat": 0.78}, "frequency_below_which_heat_is_carried_cm-1": {"50%": 31, "90%": 86}, "percent_of_heat_by_frequency_cm-1": {"0 to 20": 32, "20 to 40": 28, "40 to 60": 17, "60 to 80": 10, "80 to 100": 8, "100 to 120": 2, "over 120": 3}, "percent_of_heat_by_branch": {"1": 16, "2": 20, "3": 24, "4": 5, "5": 7, "6": 5, "7 to 18": 24}, "modes_that_carry_the_most_heat": [{"branch": 3, "at": "q = (1/5, 0, 0)", "equivalent_wavevectors": 2, "frequency_cm-1": 12, "speed_km_per_s": 3.3, "lifetime_ps": 110, "percent_of_heat": 2.9}, {"branch": 3, "at": "q = (0, 0, 1/13)", "equivalent_wavevectors": 2, "frequency_cm-1": 12, "speed_km_per_s": 3.3, "lifetime_ps": 97, "percent_of_heat": 2.6}, {"branch": 3, "at": "q = (1/5, 1/17, 0)", "equivalent_wavevectors": 4, "frequency_cm-1": 15, "speed_km_per_s": 2.4, "lifetime_ps": 57, "percent_of_heat": 1.5}, {"branch": 2, "at": "q = (0, 1/17, 1/13)", "equivalent_wavevectors": 4, "frequency_cm-1": 10, "speed_km_per_s": 1.9, "lifetime_ps": 67, "percent_of_heat": 1.1}, {"branch": 3, "at": "q = (0, 1/17, 0)", "equivalent_wavevectors": 2, "frequency_cm-1": 11, "speed_km_per_s": 1.9, "lifetime_ps": 97, "percent_of_heat": 1.1}, {"branch": 3, "at": "q = (1/5, 1/17, 1/13)", "equivalent_wavevectors": 4, "frequency_cm-1": 24, "speed_km_per_s": 3.0, "lifetime_ps": 24, "percent_of_heat": 0.9}, {"branch": 2, "at": "q = (2/5, 1/17, −1/13)", "equivalent_wavevectors": 4, "frequency_cm-1": 14, "speed_km_per_s": 2.2, "lifetime_ps": 51, "percent_of_heat": 0.9}, {"branch": 3, "at": "q = (0, 1/17, 1/13)", "equivalent_wavevectors": 4, "frequency_cm-1": 15, "speed_km_per_s": 2.1, "lifetime_ps": 39, "percent_of_heat": 0.8}], "heat_capacity_weighted_anharmonic_linewidth_percent_of_frequency": 3.5, "cubic_forces_at_classical_thermal_displacements_percent_of_harmonic": 23, "four_phonon_percent_of_heat_carrying_phonons_scattering": 13, "tunnelling_percent_of_conductivity": 5}, "structure": {"cell": {"a": 14.622, "b": 3.594, "c": 5.257, "beta": 91.54}, "sites": [["Tl", "4i", 0.1858, 0, 0.2461], ["Hg", "4i", 0.4355, 0, 0.3304], ["O", "4i", 0.3348, 0, 0.0532]], "relaxed_in": "r²SCAN+rVV10", "starting_structure": "a calculated one from the Open Quantum Materials Database"}, "ground_state": {"method": "r²SCAN+rVV10", "program": "dft", "energy_above_hull_meV_per_atom": 33, "magnetic_order": "none"}, "notes_on_the_results": {"notes": ["The direction of the lowest principal value lies 37° from c.", "The conductivity would be 16% higher without four-phonon scattering, and 1% lower in the relaxation-time approximation.", "Our own correction for the longest sound waves, which phono3py's mesh samples poorly, gives 7% of the conductivity.", "The grains' walls are taken to scatter every phonon. The conductivity in grains includes 0.10 W/(m K) of tunnelling, which was calculated again with the walls' scattering added to the modes' widths. The values by axis within one grain include tunnelling.", "Tunnelling isn't calculated again for the mean values without four-phonon scattering and with one isotope of each element, but is held at 0.10 W/(m K).", "By the fitted force constants, the lowest optical mode at Γ is 40 cm⁻¹, moving the atoms mostly along b, with 52% of its kinetic energy on Hg and 46% on Tl; and the lowest mode of the waves that double the cell, at the zone-boundary point q = (1, 0, 0), is 17 cm⁻¹, moving the atoms mostly along b, with 79% of its kinetic energy on Tl and 15% on Hg. Under 40 cm⁻¹ the fit can be off by tens of cm⁻¹, and can hide a weak instability. A mode can be low because its atoms are heavy, so these shares needn't show which atom is held most loosely.", "The fitted force constants give no imaginary phonon.", "Its harmonic spectrum, by frozen waves, leaves it unsettled whether any mode is imaginary.", "The remaining notes are on the crystal's structure and ground state.", "At its size, the gap in r²SCAN+rVV10 is typically 20 to 40% too narrow, by our tests, and can be under half the real one."]}, "run_times": {"this_property": ["Drawing of randomly displaced supercells: 1 s on 4 vCPUs (AMD EPYC).", "r²SCAN+rVV10 single point, 158 runs: from 14 s (18 atoms, 12 k-points) to 36 s (30 atoms, 2×2×2 k-mesh) on 4 vCPUs (Intel Xeon), summing to 62 min.", "r²SCAN+rVV10 single point, 90 runs: from 5 s (30 atoms, 12 k-points) to 47 s (30 atoms, 3×3×3 k-mesh) on 16 vCPUs, summing to 21 min.", "r²SCAN DFPT permittivity and Born charges with their ground state (6 atoms, 162 k-points, 675-point k-mesh for the density and further k-points of its own for the field's response): 34 s on 16 vCPUs (AMD EPYC).", "phono3py and FourPhonon, phonon Boltzmann transport with three-phonon scattering and randomly sampled four-phonon processes, after a fit of force constants to given forces (6 atoms, 2,210 three-phonon q-points): 5.0 min on 16 vCPUs (Intel Xeon).", "Together these used 11 vCPU-hours."]}}